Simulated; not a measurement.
{"formula": "CdSnP2", "space_group": "I-42d", "property": "a calculation that gave no result", "of": "the electronic and static permittivities, Born charges and optical vibrations at Γ", "method": {"name": "the dielectric response, starting from the crystal as relaxed in r²SCAN0", "program": "our DFT code", "in_general": "Perturbation theory gives the electronic permittivity and Born charges, without dispersion corrections. Where it can't take the ground state's functional, the crystal is relaxed in another. Harmonic vibrations give the ions' part. Against measurements, r²SCAN's electronic permittivity was typically 5% off (HSE06's 2%), at worst 31% high or 66% low, and the top frequency 3%. Across 120 crystals, r²SCAN's static permittivity was typically 4% off below 20, and 21% above. Our DFT code gives the electrons' response and force constants. A repeat uses VASP. Our own scripts take slopes where VASP gives only forces or Berry phases, impose symmetry and sum rules, find the modes, and apply Gonze and Lee's formulas."}, "notes": ["Its times may leave out other runs that it had begun."], "structure": {"cell": {"a": 5.908, "c": 11.519}, "sites": [["Cd", "4a", 0, 0, 0], ["Sn", "4b", 0, 0, 0.5], ["P", "8d", 0.2597, 0.25, 0.125]], "relaxed_in": "r²SCAN0", "starting_structure": "a calculated one from the Materials Project"}, "notes_on_the_results": {"notes": ["It was stopped before it finished."]}, "run_times": {"this_calculation": ["Our DFT code, r²SCAN0 DFPT Γ-point phonons with their ground state (8 atoms, 32 k-points): 7.2 min on 16 vCPUs (AMD EPYC).", "Our DFT code, r²SCAN DFPT Γ-point phonons with their ground state (8 atoms, 32 k-points): 1.7 min on 4 vCPUs (AMD EPYC).", "Our DFT code, r²SCAN DFPT Γ-point phonons with their ground state (8 atoms, 147 k-points): 73 s on 16 vCPUs (AMD EPYC).", "Our DFT code, r²SCAN0 single point (8 atoms, 36 k-points): 51 s on 16 vCPUs (Intel Xeon).", "Our DFT code, r²SCAN0 DFPT permittivity and Born charges with their ground state (8 atoms, 36 k-points): 4.3 min on 16 vCPUs (AMD EPYC).", "Our DFT code, r²SCAN0 DFPT permittivity and Born charges with their ground state, unfinished (8 atoms, 147 k-points): 5.0 h on 16 vCPUs (AMD EPYC).", "Together these used 84 vCPU-hours."]}}